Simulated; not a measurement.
{"formula": "La4CoInBi", "space_group": "Cmcm", "property": "relaxed structure and formation energy", "method": {"name": "r²SCAN", "program": "dft", "known_error": "On alloys and other crystals with few anions or none in our tests, it missed measured formation enthalpies by 0.05 eV per atom and volumes by 1.5% on average. Its competing phases and elements may have used any of our builds. Put on one zero, their energies agreed within 0.13 meV per atom in nine of ten, but about one magnetic run in fifty ended in another state."}, "notes": ["A learned potential took the relaxation's first steps, and DFT finished it. No distortion of lower symmetry was looked for, except any that an order of spins or orbitals brings, so the crystal may be unstable against one.", "The values with spin–orbit coupling rest on a further run, with no atom moved. All the others leave it out.", "The hull is built from a list of measured and predicted phases of these elements, in the same method. Most of those were relaxed by a learned potential and then loosely by DFT, which in a few left the potential's cell as it was.", "In our tests the cohesive energies of 22 transition metals missed by 0.4 eV per atom on average, and a compound carries its elements' errors in proportion.", "Without spin–orbit coupling, which lowers free atoms of Tl, Pb, Bi and Po, the cohesive energy is too high.", "The states at the Fermi level are averaged over about 0.1 eV.", "A label such as La1 counts that element's sites, in the structure's order.", "Our list of phases has no other structure of this formula, so none was compared.", "r²SCAN puts the magnetic metals Cr, Fe and Co too low in energy beside many of their compounds, so one that has been made can seem unstable, most of all where that element is among its competing phases. In our tests, the formation energies of CoSb, Co₂P, Zr₂Co, HfCo₂, FeGe, FeSi and Cr₃Si lay about 0.1 to 0.2 eV per atom above measured ones, but those of Pt's alloys with Cr or Fe (CrPt₃, FePt, FePt₃ and Fe₃Pt) lay about as far below."], "structure": {"cell": {"a": 7.122, "b": 17.791, "c": 7.107}, "sites": [["La", "4c", 0, 0.0743, 0.25], ["La", "4c", 0, 0.4208, 0.25], ["La", "8d", 0.25, 0.25, 0], ["Co", "4c", 0, 0.2489, 0.25], ["In", "4c", 0, 0.8893, 0.25], ["Bi", "4c", 0, 0.6078, 0.25]], "relaxed_in": "r²SCAN", "before_relaxation": {"source": "a calculated one from the Alexandria database", "space_group": "Cmcm", "cell": {"a": 7.182, "b": 17.662, "c": 7.159}, "sites": [["La", "4c", 0, 0.0742, 0.25], ["La", "4c", 0, 0.4206, 0.25], ["La", "8d", 0.25, 0.25, 0], ["Co", "4c", 0, 0.2479, 0.25], ["In", "4c", 0, 0.8885, 0.25], ["Bi", "4c", 0, 0.6079, 0.25]]}}, "values": {"formation_energy_eV_per_atom": -0.573, "energy_above_hull_meV_per_atom": 44, "cohesive_energy_eV_per_atom": 4.16, "band_gap_eV": 0.0, "states_at_fermi_level_per_eV_per_atom": 0.65, "unenhanced_sommerfeld_coefficient_mJ_per_K2_per_mol_of_atoms": 1.53, "density_g_per_cm3": 6.92, "volume_Å3_per_atom": 32.16, "magnetic_order": "none", "formation_energy_with_spin_orbit_eV_per_atom": -0.566, "band_gap_with_spin_orbit_eV": 0.0, "states_at_fermi_level_with_spin_orbit_per_eV_per_atom": 0.65, "dimensions_of_bonding": 3, "is_polar": false, "nearest_neighbours_Å": {"La–Co": 2.52, "La–In": 3.29, "La–Bi": 3.33}, "neighbours": {"La1": "1 Co at 3.11 Å, 3 In (1 at 3.29 and 2 at 3.61 Å), 2 Bi at 3.61 Å and 4 La at 4.01 Å", "La2": "1 Co at 3.06 Å, 3 Bi (1 at 3.33 and 2 at 3.59 Å), 2 In at 3.60 Å and 4 La at 3.95 Å", "La3": "2 Co at 2.52 Å (180° apart), 2 In at 3.53 Å, 8 La at 3.55 to 4.01 Å and 2 Bi at 3.57 Å", "Co": "6 La (4 at 2.52, 1 at 3.06 and 1 at 3.11 Å) [octahedron, uneven bonds]", "In": "9 La at 3.29 to 3.61 Å", "Bi": "9 La at 3.33 to 3.61 Å"}, "lowest_mixture_of_other_formulas": [{"formula": "La8CoIn3", "space_group": "P6_3mc", "share_of_atoms": 0.571, "formation_energy_eV_per_atom": -0.41, "structure_is_by_analogy": true}, {"formula": "LaBi", "space_group": "Fm-3m", "share_of_atoms": 0.238, "formation_energy_eV_per_atom": -1.312, "structure_is_from": "the Materials Project"}, {"formula": "La3CoBi", "space_group": "Pnma", "share_of_atoms": 0.119, "formation_energy_eV_per_atom": -0.593, "structure_is_by_analogy": true}, {"formula": "Co", "share_of_atoms": 0.071}], "energy_above_that_mixture_meV_per_atom": 44}, "notes_on_the_results": {"notes": ["The formation energy is relative to double hcp La, ferromagnetic fcc Co (lower in r²SCAN than its usual form), tetragonal In and rhombohedral Bi.", "No lower state came from starting with parallel spins."]}, "run_times": {"relaxation_and_ground_state": ["The learned potential PET-OMat, first guess at the structure, which DFT may not use (14 atoms): 10 s on 4 vCPUs (AMD EPYC).", "r²SCAN single point, 2 runs (14 atoms): 24 s (120 k-points, light settings) and 38 s (24 k-points, spin-polarised) on 4 vCPUs (AMD EPYC).", "r²SCAN single point, 3 runs (14 atoms): from 15 s to 25 s (both of those: 120 k-points, spin-polarised, light settings) on 16 vCPUs, summing to 57 s.", "r²SCAN relaxation (14 atoms, 120 k-points, 5 steps): 19 s on 16 vCPUs (AMD EPYC).", "r²SCAN single point with band energies (14 atoms, 120 k-points, bands at 104 k-points): 30 s on 16 vCPUs (AMD EPYC).", "r²SCAN single point with density of states (14 atoms, 48 k-points, 384-point k-mesh for the density of states): 18 s on 16 vCPUs (AMD EPYC).", "r²SCAN+SOC single point with density of states (14 atoms, 48 k-points, 384-point k-mesh for the density of states): 71 s on 16 vCPUs (AMD EPYC).", "Together these used 57 vCPU-minutes."]}}